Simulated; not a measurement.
{"formula": "VSe2", "space_group": "P-3m1", "property": "a calculation that gave no result", "of": "the optical frequencies, with the atoms that move in each", "method": {"name": "lattice dynamics at Γ, starting from the crystal as relaxed in HSEsol", "program": "our DFT code", "in_general": "The harmonic frequencies at the zone centre of the primitive cell are calculated in the ground state's own method and magnetic order, for a metal or an insulator. They leave out the longitudinal shift, anharmonicity and the rest of the zone, so they can't show that a crystal is stable. Against 15 or more crystals' measurements, r²SCAN's and HSE06's highest frequency was typically 2 or 3% off, more if soft. Our DFT code gives the force constants, or VASP the forces on displaced atoms, from which our own scripts take them. The scripts impose the crystal's symmetry and the acoustic sum rule, and find the modes."}, "notes": ["Its times may leave out other runs that it had begun."], "structure": {"cell": {"a": 3.385, "c": 6.239}, "sites": [["V", "1a", 0, 0, 0], ["Se", "2d", "1/3", "2/3", 0.2446]], "relaxed_in": "HSEsol", "starting_structure": "a calculated one from the Materials Project"}, "notes_on_the_results": {"notes": ["It was stopped before it finished."]}, "run_times": {"this_calculation": ["Our DFT code, HSEsol finite-difference Γ-point phonons with their ground state, unfinished (6 atoms, 768 k-points, spin-polarised): 13 h on 32 vCPUs (AMD EPYC)."]}}